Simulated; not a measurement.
{"formula": "Cs3RbPo2", "space_group": "P-4m2", "property": "effective masses", "method": {"name": "r²SCAN+rVV10 without spin–orbit coupling or phonons, as the bare bands' conductivity masses, averaged over each edge's carriers at 300 K", "program": "The DFT code and BoltzTraP2 26.3.1"}, "notes": ["A carrier's mass is the harmonic mean over directions.", "The distance to the next band is the least at one k-point, among the states within 0.1 eV of the edge.", "Spin–orbit coupling on its heavy atoms can change the masses markedly.", "The remaining notes are on the crystal's structure and ground state.", "Nearly all the compounds of Po from which the hull is built are copies of like elements' compounds, so a missing competing phase is likelier than usual.", "Without spin–orbit coupling, the gap in r²SCAN+rVV10 of a compound of Pb, Bi or Po can be far wider than the real one, as it is in PbTe and Bi₂Te₃.", "With spin–orbit coupling a gap in r²SCAN+rVV10 is usually too narrow, so it needn't be nearer the real one than the gap without."], "caution": "Some of these results are doubtful; see the notes after them.", "structure": {"cell": {"a": 6.33, "c": 8.949}, "sites": [["Cs", "1a", 0, 0, 0], ["Cs", "1b", 0.5, 0.5, 0], ["Cs", "1c", 0.5, 0.5, 0.5], ["Rb", "1d", 0, 0, 0.5], ["Po", "2g", 0, 0.5, 0.2563]], "relaxed_in": "r²SCAN+rVV10", "starting_structure": "a guess, made by putting other elements into another crystal's structure, with its cell estimated from like compounds, by learned potentials and a fit to DFT's volumes"}, "values": {"electron_mass_mₑ": 0.3, "electron_density_of_states_mass_mₑ": 0.3, "effective_density_of_conduction_states_at_300_K_per_cm3": 4.1e+18, "conduction_bottom_at": "Γ", "distance_to_the_next_conduction_band_eV": 0.81, "hole_mass_mₑ": 3.1, "hole_masses_by_direction_mₑ": {"in the ab plane": 4.0, "along c": 2.2}, "hole_density_of_states_mass_mₑ": 3.5, "effective_density_of_valence_states_at_300_K_per_cm3": 1.6e+20, "valence_top_at": "M", "distance_to_the_next_valence_band_eV": 0.0}, "ground_state": {"method": "r²SCAN+rVV10", "program": "dft", "energy_above_hull_meV_per_atom": 36, "magnetic_order": "none"}, "notes_on_the_results": {"on_the_method": {"known_error": "We have no test on bands as narrow as its holes', whose masses depend strongly on the functional, and whose real carriers often hop as small polarons."}}, "run_times": {"this_property": ["r²SCAN+rVV10 single point with band energies, 2 runs (6 atoms, 36 k-points): 27 s (bands at 24 k-points) and 31 s (bands at 39 k-points) on 4 vCPUs (Intel Xeon).", "r²SCAN+rVV10 single point with band energies, 4 runs (6 atoms, 36 k-points): from 23 s (bands at 135 k-points) to 48 s (bands at 320 k-points) on 16 vCPUs, summing to 2.3 min.", "BoltzTraP2, band interpolation and Boltzmann transport (6 atoms, 6 bands, 278 irreducible k-points): 6 s on 4 vCPUs (Intel Xeon).", "Together these used 41 vCPU-minutes."]}}